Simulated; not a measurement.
{"property": "XPS core-level shifts at a defect", "host": "β-Ga₂O₃", "formula": "Ga2O3", "space_group": "C2/m", "defect": "In on a site of Ga", "symbol": "In_Ga(0)", "charge": 0, "series": ["Core-level shifts of the host's atoms around a guest on a site of Ga in β-Ga₂O₃"], "method": "Every value is calculated by DFT, and not measured, in the plane-wave PAW program VASP 6.6.1. The cell has 170 sites, on a lattice from r²SCAN in our DFT code, with one mean-value k-point, a cutoff of 410 eV, a finer grid for the density than usual and the PAW files Ga_d_GW, In_d and O. The start is the lowest state of this charge in an earlier search of many sites, shapes and spins, in r²SCAN and HSE06. Its relaxation is in the meta-GGA r²SCAN, as a closed shell. That state's bonds, charges and core levels are used to choose at most three atoms, within 5.5 Å of the defect. On that structure, r²SCAN, the screened hybrid HSE06 and the GGA PBEsol give each one's binding energy as the difference of two total energies (ΔSCF), without and with a whole core hole. Its electron leaves the cell, the valence electrons relax, and the atoms and the other core electrons are held. The hole has no spin, and there is no spin–orbit coupling. Such an energy holds a constant of the PAW file, so only its shift is given, from a reference in the same supercell. Our own code aligns each cell with the perfect one by its far atoms' core levels, and takes out the potential of a charged defect's images, as Kumagai and Oba's point charges (Phys. Rev. B 89, 195205) in the crystal's calculated static permittivity. Bader charges are from critic2, with the smooth valence density summed in the whole density's basins, so they can differ from all-electron ones. The warm-ups start from neutral atoms' density, which in a charged cell draws a harmless warning from VASP's mixer (BRMIX).", "definitions": "A positive shift is to a higher binding energy. It's that between two peaks of one sample, with one Fermi level, in the limit of few defects. A defect that moves the Fermi level also moves all the peaks together, which isn't counted. A charged defect's own potential is counted, with no screening by free carriers or by a nearby defect of the other sign. The initial-state part is from the Kohn–Sham core level in the ground state, and the screening part is the rest, which is negative where the electrons screen the hole better than at the reference. The final state is the one that an SCF with a closed shell reached, and there are no satellites, widths or intensities. Few atoms lie beside a dilute defect, so a shift doesn't show that its peak could be seen. A small v is a vacancy.", "lab_check": "This method missed its lab check, whose mark was a mean miss of 25%. On 36 shifts of a host's atom with one or two known bonds changed, r²SCAN's mean miss was 0.63 eV, or 56% of the measured shifts' mean size (59% in HSE06 and 52% in PBEsol). Of the 34 that were measured at 0.3 eV or more, it gave 33 the right sign and 1 almost no shift, but it gave the smaller shift of Si–H in silicon the wrong sign. All are lines of O, C, Si, Ge or As, so no metal's line was checked, and none was measured at a lone defect in a bulk crystal. They are of the same bond at a surface, at an interface or in a film, where its strain, screening and charge differ. Our shift was too large in 13 of the 14 where our defect was charged (mostly O–H), and too small in 15 of the 22 where it was neutral. On 6 shifts between two forms of a guest, mostly in heavily doped or implanted samples, r²SCAN's mean miss was 2.55 eV (89%), with every sign right. Most of that miss is from two shifts in SiO₂ between forms of opposite charge, which it made about 2.5 times too large.", "known_error": "In our tests in r²SCAN, a cell about twice as large moved 35 shifts at 16 charged defects by a mean 0.02 eV (1.5% of their mean size) and at most 0.08, and 12 shifts at 6 neutral ones by a mean 0.04 eV (6%) and at most 0.15, at a deep defect in silicon. A cutoff of 600 eV with harder PAW files for the light elements moved 20 shifts by a mean 0.01 eV (0.7%). Like atoms' core levels in the perfect cells differ by up to 0.04 eV, and mostly by under 0.01, so a shift of under 0.1 eV means little. Searching 61 defects again, with three times the random moves, found a lower state at 7 of their 183 stable charges (4%).", "notes": ["In's own line isn't given, as this defect is the reference for In's other forms in this crystal."], "lines": [{"line": "O 1s", "atom": "O2", "which": "the O whose bonds the defect changes most, or one of several such, which is on or near a site of its own, 2.1 Å from the nearest part of the defect", "neighbours_in_r²SCAN": "2 Ga at 1.82 Å and 1 In at 2.07 Å", "Bader_charge_in_r²SCAN_e": -1.3, "against": "the line of O on the same kind of site in the perfect crystal", "shift_eV": {"r²SCAN": -0.13, "HSE06": -0.13, "PBEsol": -0.13}, "shift_from_the_mean_line_of_all_its_sites_eV": {"r²SCAN": -0.01, "HSE06": 0.0, "PBEsol": -0.02}, "agreement_between_methods": "The three methods agree on the sign. They span 0.00 eV, or 0% of their mean size.", "parts_in_r²SCAN_eV": {"initial_state": -0.13, "screening": 0.0}, "alignment_and_images_included_in_r²SCAN_eV": 0.07, "reference_sites_in_r²SCAN": [{"share": 0.33, "neighbours": "4 Ga at 1.87 to 2.08 Å", "Bader_charge_e": -1.31, "shift_from_the_mean_eV": 0.1}, {"is_this_atom's": true, "share": 0.33, "neighbours": "3 Ga at 1.84 to 1.94 Å", "Bader_charge_e": -1.3, "shift_from_the_mean_eV": 0.12}, {"share": 0.33, "neighbours": "3 Ga at 1.84 to 1.94 Å", "Bader_charge_e": -1.3, "shift_from_the_mean_eV": -0.22}]}, {"line": "Ga 2p", "atom": "Ga19", "which": "of the Ga at and around the defect, the one with the largest initial-state shift, which is on or near a site of its own, 4.6 Å from the nearest part of the defect", "neighbours_in_r²SCAN": "6 O at 1.95 to 2.07 Å", "Bader_charge_in_r²SCAN_e": 2.0, "against": "the line of Ga on the same kind of site in the perfect crystal", "shift_eV": {"r²SCAN": 0.06, "HSE06": 0.06, "PBEsol": 0.05}, "shift_from_the_mean_line_of_all_its_sites_eV": {"r²SCAN": 0.01, "HSE06": 0.01, "PBEsol": -0.02}, "agreement_between_methods": "The three methods agree that it's within 0.1 eV of zero. They span 0.01 eV.", "parts_in_r²SCAN_eV": {"initial_state": 0.06, "screening": 0.0}, "alignment_and_images_included_in_r²SCAN_eV": 0.07, "reference_sites_in_r²SCAN": [{"share": 0.5, "neighbours": "4 O at 1.84 to 1.87 Å", "Bader_charge_e": 1.91, "shift_from_the_mean_eV": 0.04}, {"is_this_atom's": true, "share": 0.5, "neighbours": "6 O at 1.94 to 2.08 Å", "Bader_charge_e": 2.0, "shift_from_the_mean_eV": -0.04}]}], "structure_in_r²SCAN": {"shape": "One In lies on a 6-fold site of Ga, with 6 O at 2.07 to 2.20 Å. The site of Ga that holds In is of kind 2 of 2, which has 6 O at 1.94 to 2.07 Å in the perfect crystal.", "largest_force_eV_per_Å": 0.03, "triplet_above_the_closed_shell_at_this_structure_and_k_point_eV": 3.62, "nearest_and_most_shifted_atoms": {"columns": "atom, x, y and z (Å from the defect's middle), Bader charge (e), and initial-state shift (eV; Ga 2p and O 1s) from its own site in the perfect crystal, or for one of the defect's own atoms from its reference", "rows": ["In1 0.000 0.000 0.000 +1.97 –", "O2 -2.046 0.000 -0.342 -1.30 -0.13", "O3 0.422 -1.671 -1.196 -1.29 -0.08", "O4 0.421 1.671 -1.198 -1.29 -0.08", "O5 2.010 0.000 0.781 -1.31 -0.06", "O6 -0.138 1.619 1.483 -1.31 -0.03", "O7 -0.136 -1.618 1.483 -1.31 -0.02", "Ga8 0.011 -3.093 0.041 +2.00 -0.04", "Ga9 0.008 3.094 0.037 +2.00 -0.04", "Ga10 1.758 1.535 2.145 +2.00 +0.00", "Ga11 1.761 -1.535 2.147 +2.00 +0.01", "Ga12 -0.109 -1.550 -2.940 +1.91 +0.00", "Ga13 -0.109 1.554 -2.942 +1.91 +0.00", "O14 -1.088 0.002 -3.149 -1.30 +0.15", "Ga15 3.291 0.001 -0.575 +1.90 +0.01", "Ga16 -2.962 -1.555 -0.608 +1.91 -0.04", "O17 -2.460 0.003 2.427 -1.30 +0.08", "O18 2.771 0.002 -2.341 -1.30 +0.05", "Ga19 -3.001 0.000 -3.524 +2.00 +0.06"]}, "primitive_cell_Å": ["0.0000 3.0398 0.0000", "-1.3888 0.0000 5.6410", "6.1283 -1.5199 0.0022"], "supercell_matrix": [[-2, -2, -1], [-4, 1, 0], [1, -1, -2]], "nearest_image_Å": 12.6}, "run_times": ["r²SCAN relaxation in VASP, with core levels and a triplet's single point (170 atoms): 1,558 s on 16 vCPUs (Intel Xeon).", "r²SCAN relaxation of the perfect cell in VASP, with core levels (170 atoms): 1,010 s on 16 vCPUs (AMD EPYC).", "r²SCAN single point in VASP, and its Bader charges in critic2, 2 runs (170 atoms): 614 to 680 s each on 16 vCPUs (AMD EPYC).", "r²SCAN single points without a core hole and with each, in VASP, from a semilocal warm-up, 3 runs (170 atoms): 1,488 to 2,961 s each on 16 vCPUs (AMD EPYC).", "HSE06 single point without a core hole, in VASP, from a semilocal warm-up, 2 runs (170 atoms): 2,408 to 2,979 s each on 16 vCPUs (AMD EPYC).", "HSE06 single point with a core hole, in VASP, from a semilocal warm-up, 7 runs (170 atoms): 2,048 to 3,785 s each on 16 vCPUs (AMD EPYC, Intel Xeon).", "PBEsol single points without a core hole and with each, in VASP, from a semilocal warm-up, 3 runs (170 atoms): 679 to 1,016 s each on 16 vCPUs (AMD EPYC).", "PBEsol single point without a core hole, in VASP, from a semilocal warm-up (170 atoms): 371 s on 16 vCPUs (AMD EPYC)."]}